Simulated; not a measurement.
{"formula": "ScAg2Bi", "space_group": "P4/mmm", "property": "orbital make-up of the electronic states", "method": {"name": "r²SCAN, with Löwdin's projections of the states", "program": "our DFT code", "known_error": "In our tests on 61 crystals, our DFT code and VASP agreed within 0.05 eV on a centre and 1 point on a share nine times in ten, but another choice of orbitals often changes a share by 10 to 60% of itself, and typically moves a centre by 0.1 eV, or by 0.3 for an early metal's d and 0.7 for a metal's p."}, "notes": ["Our DFT code projects the states on free atoms' orbitals, made orthogonal by Löwdin's method, and our own script averages over energy, so counts and shares are approximate.", "A shell's centre is the mean energy of the middle 80% of its filled states, over all its element's atoms, and its marks are the means around their 10% and 90% points. Its count includes its share of the bonds, so a formally empty shell has one too.", "Energies are from the Fermi level, and states are counted down to −12 eV, or −17 for Sc 3d, Bi 6s and Bi 6p. A shell may have gaps between its marks, so its centre is a mean and needn't be a level. Weight in a distant band can pull a mark far out, and the centre too.", "Densities of states are of both spins, and are converged to about 5%, except beside narrow peaks and in dips. Those at the Fermi level are averaged over about 0.1 eV, so beside a steep edge they take in its tail.", "The rest of the states lies in shells that aren't named, such as most elements' outer s, or in no orbital, as between the atoms. Most metals' empty p shells aren't projected on, so their neighbours' counts and shares take in part of that weight.", "The d shell of Sc is wide enough to take in part of the neighbours' states, so its weight in the filled states and at the Fermi level can be too high.", "These states are calculated without spin–orbit coupling, which would split Bi 6p."], "values": {"filled_shells": {"Sc 3d": {"electrons_per_atom": 1.9, "centre_eV": -2.02, "lower_mark_eV": -6.2, "upper_mark_eV": -0.3}, "Ag 4d": {"electrons_per_atom": 9.8, "centre_eV": -4.9, "lower_mark_eV": -5.7, "upper_mark_eV": -3.8}, "Bi 6s": {"electrons_per_atom": 1.7, "centre_eV": -11.59, "lower_mark_eV": -12.1, "upper_mark_eV": -7.3}, "Bi 6p": {"electrons_per_atom": 3.8, "centre_eV": -3.28, "lower_mark_eV": -5.8, "upper_mark_eV": -1.1}}, "states_at_the_fermi_level_per_eV_per_atom": 0.28, "mean_states_per_eV_per_atom_in_ranges_from_the_fermi_level": {"−1.5 to 0 eV": 0.41, "−0.3 to 0 eV": 0.28, "0 to 0.3 eV": 0.3, "0 to 1.5 eV": 0.56}, "shares_at_the_fermi_level_percent": {"Sc 3d": 54, "Bi 6p": 10, "Ag 4d": 7, "Bi 6s": 1, "the rest": 28}, "states_at_the_fermi_level_per_eV_per_atom_of_its_element": {"Sc 3d": 0.61, "Ag 4d": 0.037, "Bi 6s": 0.009, "Bi 6p": 0.12}}, "structure": {"cell": {"a": 4.183, "c": 4.855}, "sites": [["Sc", "1a", 0, 0, 0], ["Ag", "2e", 0, 0.5, 0.5], ["Bi", "1c", 0.5, 0.5, 0]], "relaxed_in": "r²SCAN", "starting_structure": "a calculated one from the Alexandria database"}, "ground_state": {"method": "r²SCAN", "program": "our DFT code", "energy_above_hull_meV_per_atom": 154, "magnetic_order": "none"}, "notes_on_the_results": {"notes": ["Within 1.5 eV of the Fermi level the density of states, per eV and atom and averaged over about 0.1 eV, is highest (1.01) at the upper end of that range. Within 1.5 eV of the Fermi level it is lowest (0.27) at −0.15 eV."]}, "run_times": {"this_property": ["Our DFT code, r²SCAN single point with density of states (4 atoms, 648 k-points, 3,584-point k-mesh for the density of states): 17 s on 4 vCPUs (AMD EPYC)."]}}